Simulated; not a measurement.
{"formula": "Ba8Pd2Cu", "space_group": "C2/m", "property": "magnetic ground state among collinear orders", "method": {"name": "r²SCAN+rVV10", "program": "dft", "known_error": "On metals with no moment on V to Ni or in an f shell in our tests, it told rightly whether a magnet has a net moment or is an antiferromagnet in 4 of 7, gave moments to 7 of 18 that have no magnetic order, and made weak magnets' moments several times too large. Its competing phases and elements may have used any of our builds. Put on one zero, their energies agreed within 0.13 meV per atom in nine of ten, but about one magnetic run in fifty ended in another state."}, "notes": ["The moments are spins alone, and a site's is that within a sphere whose radius is about 0.4 of its atom's shortest bond.", "A label such as Ba2 counts that element's sites, in the structure's order.", "r²SCAN+rVV10 can give a metal moments that are too large, or that the real one lacks, and can choose the wrong order."], "caution": "Some of these results are doubtful; see the notes after them.", "structure": {"cell": {"a": 14.893, "b": 8.39, "c": 8.51, "beta": 93.52}, "sites": [["Ba", "4i", 0.2095, 0, 0.8861], ["Ba", "4i", 0.2774, 0, 0.4042], ["Ba", "8j", 0.0292, 0.2472, 0.2659], ["Pd", "4i", 0.0922, 0, 0.5516], ["Cu", "2a", 0, 0, 0]], "relaxed_in": "r²SCAN+rVV10", "starting_structure": "a calculated one from the Alexandria database"}, "values": {"magnetic_order": "ferromagnetic", "kind_of_order_is_decided_in_this_method": true, "net_moment_μB_per_formula_unit": 0.4, "magnetisation_T": 0.009, "site_moments_μB": {"Ba2": 0.03}, "spin_polarisation_at_fermi_level_percent": -8, "list_of_orders": [{"order": "parallel spins", "energy_meV_per_magnetic_atom": 0}, {"order": "parallel spins with another filling of the orbitals", "energy_meV_per_magnetic_atom": 6.6}, {"order": "no moments", "energy_meV_per_magnetic_atom": 53}]}, "ground_state": {"method": "r²SCAN+rVV10", "program": "dft", "energy_above_hull_meV_per_atom": 78}, "notes_on_the_results": {"notes": ["By their coarse meshes of k-points, the list's energies can be several meV off.", "The polarisation is averaged over about 0.1 eV, and is negative since it favours the minority spin.", "This is the lowest state found from seven collinear starts. The list's distances and energies, per magnetic atom, are from rougher runs with fewer k-points, on the structure relaxed from parallel spins. With the two compared states relaxed and with the full k-points, the best other state lies 48 meV per magnetic atom higher. Most of the moment lies outside the spheres of the atoms that count as magnetic, so these energies aren't couplings between those atoms' spins. The list leaves out further states, from +11.9 up. The atoms that count as magnetic here are half of the Ba."]}}